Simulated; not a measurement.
{"formula": "Ba2Pt6AsP", "space_group": "R-3m", "property": "electric field gradients and quadrupole couplings", "method": {"name": "r²SCAN", "program": "dft", "known_error": "In our tests on 74 crystals, 83 quadrupole couplings of various elements lay typically 10% from the measured ones, and within 25% four times in five, though small ones can be far off."}, "notes": ["The gradients are for atoms at rest. Vzz is the tensor's principal value of largest size. A coupling is the size of eQVzz/h, for the isotope's tabulated quadrupole moment Q (Stone, IAEA, INDC(NDS)-0833, 2021).", "Spin–orbit coupling is left out, which can move the gradients at and beside Pt. In our tests it moved some heavy elements' by next to nothing, and Bi's in Bi₂Se₃ by over half."], "caution": "Some of these results are doubtful; see the notes after them.", "values": {"sites": {"Ba": {"Vzz_1e21_V_per_m2": -7.07, "asymmetry": 0.0, "isotope": "137Ba", "quadrupole_coupling_size_MHz": 40.4, "highest_NQR_line_MHz": 20.2}, "Pt": {"Vzz_1e21_V_per_m2": null}, "As": {"Vzz_1e21_V_per_m2": -1.35, "asymmetry": 0.0, "Vzz_axis": "along c", "isotope": "75As", "quadrupole_coupling_size_MHz": 10.1, "highest_NQR_line_MHz": 5.07}, "P": {"Vzz_1e21_V_per_m2": 0.12, "asymmetry": 0.0}}}, "structure": {"cell": {"a": 6.566, "c": 16.841}, "sites": [["Ba", "6c", 0, 0, 0.2891], ["Pt", "18h", 0.1409, 0.8591, 0.1151], ["As", "3a", 0, 0, 0], ["P", "3b", 0, 0, 0.5]], "relaxed_in": "r²SCAN", "starting_structure": "a calculated one from the Alexandria database"}, "ground_state": {"method": "r²SCAN", "program": "dft", "energy_above_hull_meV_per_atom": 53, "magnetic_order": "none"}, "notes_on_the_results": {"notes": ["In 10²¹ V/m², Vzz comes out as +15.3 (asymmetry 0.56) at Pt. That isn't given as a value, since it's what is left of large parts that cancel, on which our codes have disagreed.", "By Löwdin's projections, As's p orbital along the axis of Vzz holds 1.21 electrons, and the two across it 1.20 each on average. These counts move charge from anions to cations, so they compare only between sites with like neighbours, and to about 0.03 electron. In our tests an imbalance of under 0.2 electron followed the gradient poorly.", "At Ba and P, a coarser mesh of k-points may change the gradient by up to a quarter, or by 0.04 × 10²¹ V/m² where it is small."]}, "run_times": {"this_property": ["r²SCAN single point with electric field gradients, 2 runs (10 atoms): 12 s (1,024 k-points) and 21 s (2,000 k-points) on 16 vCPUs (AMD EPYC).", "r²SCAN single point (10 atoms, 432 k-points): 29 s on 4 vCPUs (AMD EPYC).", "Together these used 11 vCPU-minutes."]}}